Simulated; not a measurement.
{"formula": "KGaHfCl6", "space_group": "P-31c", "property": "electric field gradients and quadrupole couplings", "method": {"name": "r²SCAN+rVV10", "program": "dft", "known_error": "In our tests on 74 crystals, 83 quadrupole couplings of various elements lay typically 10% from the measured ones, and within 25% four times in five, though small ones can be far off."}, "notes": ["The gradients are for atoms at rest. Vzz is the tensor's principal value of largest size. A coupling is the size of eQVzz/h, for the isotope's tabulated quadrupole moment Q (Stone, IAEA, INDC(NDS)-0833, 2021).", "Spin–orbit coupling is left out, which can move the gradients at and beside Hf. In our tests it moved some heavy elements' by next to nothing, and Bi's in Bi₂Se₃ by over half.", "The remaining notes are on the crystal's structure and ground state.", "The gap of a halide in r²SCAN+rVV10 is typically 25 to 35% too narrow, by our tests."], "values": {"sites": {"K": {"Vzz_1e21_V_per_m2": 1.05, "asymmetry": 0.0, "isotope": "39K", "quadrupole_coupling_size_MHz": 1.53, "highest_NQR_line_MHz": 0.765}, "Ga": {"Vzz_1e21_V_per_m2": 1.01, "asymmetry": 0.0, "isotope": "69Ga", "quadrupole_coupling_size_MHz": 4.18, "highest_NQR_line_MHz": 2.09}, "Hf": {"Vzz_1e21_V_per_m2": 0.65, "asymmetry": 0.0, "isotope": "177Hf", "quadrupole_coupling_size_MHz": 53.3, "highest_NQR_line_MHz": 11.4}, "Cl": {"Vzz_1e21_V_per_m2": 7.22, "asymmetry": 0.43, "Vzz_axis": "towards a neighbouring Hf", "isotope": "35Cl", "quadrupole_coupling_size_MHz": 14.3, "highest_NQR_line_MHz": 7.35}}}, "structure": {"cell": {"a": 7.356, "c": 11.229}, "sites": [["K", "2c", "1/3", "2/3", 0.25], ["Ga", "2b", 0, 0, 0], ["Hf", "2d", "2/3", "1/3", 0.25], ["Cl", "12i", 0.0642, 0.3901, 0.624]], "relaxed_in": "r²SCAN+rVV10", "starting_structure": "a calculated one from the Alexandria database"}, "ground_state": {"method": "r²SCAN+rVV10", "program": "dft", "energy_above_hull_meV_per_atom": 72, "magnetic_order": "none"}, "notes_on_the_results": {"notes": ["By Löwdin's projections, Cl's p orbital along the axis of Vzz holds 1.73 electrons, and the two across it 1.86 each on average. These counts move charge from anions to cations, so they compare only between sites with like neighbours, and to about 0.03 electron. In our tests an imbalance of under 0.2 electron followed the gradient poorly."]}, "run_times": {"this_property": ["r²SCAN+rVV10 single point with electric field gradients (18 atoms, 81 k-points): 38 s on 4 vCPUs (Intel Xeon).", "r²SCAN+rVV10 single point (18 atoms, 81 k-points): 34 s on 4 vCPUs (Intel Xeon).", "Together these used 4.8 vCPU-minutes."]}}